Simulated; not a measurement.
{"formula": "Ti4TaZn3", "space_group": "P4/mmm", "property": "orbital make-up of the electronic states", "method": {"name": "r²SCAN, with Löwdin's projections of the states", "program": "our DFT code", "known_error": "In our tests on 61 crystals, our DFT code and VASP agreed within 0.05 eV on a centre and 1 point on a share nine times in ten, but another choice of orbitals often changes a share by 10 to 60% of itself, and typically moves a centre by 0.1 eV, or by 0.3 for an early metal's d and 0.7 for a metal's p."}, "notes": ["Our DFT code projects the states on free atoms' orbitals, made orthogonal by Löwdin's method, and our own script averages over energy, so counts and shares are approximate.", "A shell's centre is the mean energy of the middle 80% of its filled states, over all its element's atoms, and its marks are the means around their 10% and 90% points. Its count includes its share of the bonds, so a formally empty shell has one too.", "In our tests against measurement (in arXiv:1505.05245 and arXiv:2007.11150), r²SCAN put the d states of Zn and Cd 1.6 to 3.2 eV too high.", "Energies are from the Fermi level, and states are counted down to −17 eV. A shell may have gaps between its marks, so its centre is a mean and needn't be a level. Weight in a distant band can pull a mark far out, and the centre too.", "Densities of states are of both spins, and are converged to about 5%, except beside narrow peaks and in dips. Those at the Fermi level are averaged over about 0.1 eV, so beside a steep edge they take in its tail.", "The rest of the states lies in shells that aren't named, such as most elements' outer s, or in no orbital, as between the atoms. Most metals' empty p shells aren't projected on, so their neighbours' counts and shares take in part of that weight.", "These states are calculated without spin–orbit coupling, which would split Ta 5d.", "The remaining notes are on the crystal's structure and ground state.", "r²SCAN can give a metal moments that are too large, or that the real one lacks, and can choose the wrong order."], "values": {"filled_shells": {"Ti 3d": {"electrons_per_atom": 3.1, "centre_eV": -1.32, "lower_mark_eV": -3.9, "upper_mark_eV": -0.3}, "Ta 5d": {"electrons_per_atom": 4.2, "centre_eV": -1.46, "lower_mark_eV": -3.2, "upper_mark_eV": -0.3}, "Zn 3d": {"electrons_per_atom": 9.9, "centre_eV": -7.23, "lower_mark_eV": -7.5, "upper_mark_eV": -7.0}}, "states_at_the_fermi_level_per_eV_per_atom": 0.6, "mean_states_per_eV_per_atom_in_ranges_from_the_fermi_level": {"−1.5 to 0 eV": 1.04, "−0.3 to 0 eV": 0.96, "0 to 0.3 eV": 0.46, "0 to 1.5 eV": 0.81}, "shares_at_the_fermi_level_percent": {"Ti 3d": 66, "Ta 5d": 12, "Zn 3d": 1, "the rest": 22}, "states_at_the_fermi_level_per_eV_per_atom_of_its_element": {"Ti 3d": 0.79, "Ta 5d": 0.56, "Zn 3d": 0.009}}, "structure": {"cell": {"a": 3.227, "c": 12.332}, "sites": [["Ti", "2g", 0, 0, 0.1322], ["Ti", "2g", 0, 0, 0.3788], ["Ta", "1c", 0.5, 0.5, 0], ["Zn", "1d", 0.5, 0.5, 0.5], ["Zn", "2h", 0.5, 0.5, 0.2548]], "relaxed_in": "r²SCAN", "starting_structure": "a calculated one from the Alexandria database"}, "ground_state": {"method": "r²SCAN", "program": "our DFT code", "energy_above_hull_meV_per_atom": 41, "magnetic_order": "antiferromagnetic"}, "notes_on_the_results": {"notes": ["Within 1.5 eV of the Fermi level the density of states, per eV and atom and averaged over about 0.1 eV, is highest (1.41) at the upper end of that range. Within 1.5 eV of the Fermi level it is lowest (0.45) at +0.20 eV."]}, "run_times": {"this_property": ["Our DFT code, r²SCAN single point with density of states (16 atoms, 8×8×8 k-mesh, 15×15×15 k-mesh for the density of states, spin-polarised): 75 s on 16 vCPUs (AMD EPYC)."]}}